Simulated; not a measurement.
{"property": "core-level binding energies and their shifts (XPS)", "surface": "bare Ru(0001)", "species": "IMe (1,3-dimethylimidazol-2-ylidene), adsorbed whole. 1 of its C is bonded to 3 Ru of the surface; 2 of its N are each bonded to 1 Ru of the surface; 2 of its C are each bonded to 1 Ru of the surface.", "structure_from": "r²SCAN+rVV10 in our DFT code relaxed it, after a search with a learned potential. It's the lowest structure found in which the adsorbate stays whole, and its reactions, which may lead lower, weren't searched for. In that functional it lies at -3.11 eV from the clean slab and the free adsorbate.", "series": ["Core levels after adsorption of IMe on the close-packed faces of bare metals, changing the metal", "Core levels after adsorption of IMe on the metals, nitrides and oxides that meet in selective deposition, changing the surface", "Core levels after adsorption of IMe on Ru(0001), changing how the surface is ended"], "slab": "The slab was cut from the bulk crystal, with 4 atomic layers. The lowest 2 are held at the bulk's places. Here its cell has 64 Ru, 5 C, 2 N and 8 H in all, on 1.01 nm², which makes 0.99 of the added species per nm².", "definition": "A binding energy is the energy that takes one electron out of that atom's core shell, with the other electrons relaxed and the nuclei held, as in the main line of an X-ray photoelectron spectrum (XPS). It counts from the Fermi level. For a shift from a gas, the clean face's work function is added. A shift is this line less the other, so that a positive one is a higher binding energy. Its initial-state part is the change in the depth of the shell's Kohn–Sham level without a hole, and its final-state part is the rest, which is negative where the hole is better screened. Satellites, multiplets and vibrations are left out.", "method": "Plane-wave PAW DFT in VASP 6.6.1, in r²SCAN, RPBE and PBEsol, all on that one structure, with a cutoff of 450 eV, real-space projectors, Gaussian smearing of 0.15 eV, a shifted 3×3 mesh, and the Coulomb kernel cut off across the vacuum. The PAW files are Ru, C, N_GW and H. Each energy is the difference of two self-consistent total energies, with and without the hole (ΔSCF). The hole is spherical and has no spin, and the rest of the core is frozen. The runs have no spin. The electron goes to the Fermi level. Our own classical correction, for a charge and its mirror image with the calculated dipole, takes out the repulsion of the hole's periodic images. Charges are Bader's, from critic2, and count the hole's own. They're only a rough guide to a shift, since a hole makes its atom's basin swell, and the border between two atoms of one element moves easily. So a species' gain of Bader electrons overstates what the hole draws from the slab, most of all where its atom is bonded to the surface. A bond here is a distance within about 0.4 Å of the sum of two covalent radii.", "scale": "The calculation gives only differences, so each functional is made to match one measured line of each element, which no shift depends on: N 1s at 405.52 eV in NH3 gas (as given by Jana and Herbert, 2023); C 1s at 290.84 eV in CH4 gas (as given by Wang and Chong, 2025); Ru 3d5/2 at 280 eV from the Fermi level in ruthenium (as given by the X-Ray Data Booklet).", "known_errors": "Our lab check was on faces of metals, clean and with atoms or small molecules. r²SCAN missed 19 measured shifts of the substrate's own top atoms by 0.07 eV on average, or 20% of their mean size (RPBE by 0.06 eV and PBEsol by 0.06 eV), and by 0.1 at most, and had the right sign in 15 of the 15 of 0.2 eV or more. It missed 34 binding energies by 0.20 eV on average, or 0.05% (RPBE by 0.26 eV and PBEsol by 0.27 eV), and by 0.7 at most. In a change of those from one species or surface to another it missed by 0.29 eV, or 23% of the changes' mean size. That met our own marks. It had no case like this one, with such a species on this sort of substrate, so these values' errors may be larger. On the molecules by which we chose the PAW files, r²SCAN's shifts differed on average from those of all-electron PySCF, whose whole core relaxes, by 0.04 eV for N (1%; 8 molecules; 0.02 eV in the final-state part alone), 0.05 eV for C (1%; 10 molecules; 0.03 eV in the final-state part alone) and 0.34 eV for Ru (5%; 3 molecules; 0.07 eV in the final-state part alone). In tests on Al, Cu or Ru, a line moved by 0.02 eV on average and 0.07 at most with the holes twice as far apart, at the same coverage (6 holes, in PBEsol); by 0.01 eV on average and 0.02 at most with a finer k-mesh (6 holes, in PBEsol); by 0.04 eV on average and 0.14 at most with a cutoff of 600 eV and exact projectors (6 holes, in r²SCAN). At the top of a tall species the holes' distance moved one by 0.11 eV. No thicker slab of a metal was tested. No shift of a surface species from a free molecule was checked against measurements, and such a one also has the error of the face's vacuum level. The lines are for this coverage, and include the field of the species in the other cells. In three PBEsol tests outside metals, a quarter of the coverage moved a line by 0.14 to 0.37 eV, or 14 to 27% of the species' change to the vacuum level. A line also depends on its structure: bonds 0.02 Å shorter moved one molecule's Hf 4f by 0.22 eV.", "substrate": {"about": "Its own lines are of a hole in a supercell of 96 atoms of the bulk crystal, at the slab's calculated lattice. The scales' crystals have lattices of their own, so even a pure metal's line can differ a little from the one that sets its scale.", "binding_energy_eV": {"Ru 3d5/2": {"r²SCAN": 279.99, "RPBE": 280.0, "PBEsol": 279.99}}, "clean_face's_work_function_eV": {"r²SCAN": 5.05, "RPBE": 4.87, "PBEsol": 5.17}, "work_function_with_the_species_in_r²SCAN_eV": 3.54}, "lines": [{"line": "N 1s", "atom": "N1", "which_is": "N in IMe, bonded to 3 C, and to Ru of the surface", "atoms_like_it_with_itself": 2, "bond_lengths_ang": {"C": [1.46, 1.46, 1.46], "surface Ru": [2.07]}, "height_over_the_clean_face's_outermost_heavy_atom_ang": 2.0, "binding_energy_eV": {"r²SCAN": 400.18, "RPBE": 400.22, "PBEsol": 400.36}, "shifts": [{"from": "free IMe's N bonded to 3 C", "eV": {"r²SCAN": -0.57, "RPBE": -0.64, "PBEsol": -0.43}, "initial-state_part_in_r²SCAN_eV": 2.39, "final-state_part_in_r²SCAN_eV": -2.96}], "in_r²SCAN": {"bader_charge_without_and_with_the_hole_e": [-1.18, -1.17], "species'_gain_of_bader_electrons_with_the_hole": 0.81, "correction_for_the_hole's_images_already_included_eV": -0.01}}, {"line": "C 1s", "atom": "C2", "which_is": "C in IMe, bonded to 2 N, and to 3 Ru of the surface", "atoms_like_it_with_itself": 1, "bond_lengths_ang": {"N": [1.46, 1.46], "surface Ru": [2.12, 2.35, 2.35]}, "height_over_the_clean_face's_outermost_heavy_atom_ang": 1.6, "binding_energy_eV": {"r²SCAN": 285.23, "RPBE": 285.25, "PBEsol": 285.46}, "shifts": [{"from": "free IMe's C bonded to 2 N", "eV": {"r²SCAN": 0.23, "RPBE": 0.17, "PBEsol": 0.45}, "initial-state_part_in_r²SCAN_eV": 3.72, "final-state_part_in_r²SCAN_eV": -3.49}], "in_r²SCAN": {"bader_charge_without_and_with_the_hole_e": [0.4, -0.36], "species'_gain_of_bader_electrons_with_the_hole": 1.01, "correction_for_the_hole's_images_already_included_eV": 0.0}}, {"line": "C 1s", "atom": "C3", "which_is": "C in IMe, bonded to H, C and N, and to Ru of the surface", "atoms_like_it_with_itself": 2, "bond_lengths_ang": {"H": [1.08], "C": [1.43], "N": [1.46], "surface Ru": [2.21]}, "height_over_the_clean_face's_outermost_heavy_atom_ang": 2.2, "binding_energy_eV": {"r²SCAN": 285.25, "RPBE": 285.26, "PBEsol": 285.38}, "shifts": [{"from": "free IMe's C bonded to H, C and N", "eV": {"r²SCAN": -0.59, "RPBE": -0.65, "PBEsol": -0.42}, "initial-state_part_in_r²SCAN_eV": 2.35, "final-state_part_in_r²SCAN_eV": -2.94}], "in_r²SCAN": {"bader_charge_without_and_with_the_hole_e": [0.22, -0.81], "species'_gain_of_bader_electrons_with_the_hole": 0.87, "correction_for_the_hole's_images_already_included_eV": -0.01}}, {"line": "C 1s", "atom": "C4", "which_is": "C in IMe, bonded to 3 H and N", "atoms_like_it_with_itself": 2, "bond_lengths_ang": {"H": [1.09, 1.09, 1.1], "N": [1.46]}, "height_over_the_clean_face's_outermost_heavy_atom_ang": 2.9, "binding_energy_eV": {"r²SCAN": 285.96, "RPBE": 285.92, "PBEsol": 285.85}, "shifts": [{"from": "free IMe's C bonded to 3 H and N", "eV": {"r²SCAN": -0.74, "RPBE": -0.88, "PBEsol": -0.71}, "initial-state_part_in_r²SCAN_eV": 1.75, "final-state_part_in_r²SCAN_eV": -2.49}], "in_r²SCAN": {"bader_charge_without_and_with_the_hole_e": [0.32, -0.79], "species'_gain_of_bader_electrons_with_the_hole": 0.65, "correction_for_the_hole's_images_already_included_eV": -0.04}}, {"line": "Ru 3d5/2", "atom": "Ru5", "which_is": "surface Ru bonded to 9 Ru, and to 2 C of the species", "atoms_like_it_with_itself": 1, "bond_lengths_ang": {"Ru": "2.71 to 2.80", "species C": [2.21, 2.21]}, "height_over_the_clean_face's_outermost_heavy_atom_ang": 0.2, "binding_energy_eV": {"r²SCAN": 279.69, "RPBE": 279.7, "PBEsol": 279.71}, "shifts": [{"from": "the substrate's own line", "eV": {"r²SCAN": -0.31, "RPBE": -0.29, "PBEsol": -0.28}, "initial-state_part_in_r²SCAN_eV": -0.34, "final-state_part_in_r²SCAN_eV": 0.03}], "in_r²SCAN": {"bader_charge_without_and_with_the_hole_e": [0.05, -0.23], "correction_for_the_hole's_images_already_included_eV": 0.0}}, {"line": "Ru 3d5/2", "atom": "Ru6", "which_is": "surface Ru bonded to 9 Ru, and to N and C of the species", "atoms_like_it_with_itself": 2, "bond_lengths_ang": {"Ru": "2.54 to 2.84", "species N": [2.07], "species C": [2.35]}, "height_over_the_clean_face's_outermost_heavy_atom_ang": -0.1, "binding_energy_eV": {"r²SCAN": 279.94, "RPBE": 279.95, "PBEsol": 279.96}, "shifts": [{"from": "the substrate's own line", "eV": {"r²SCAN": -0.06, "RPBE": -0.04, "PBEsol": -0.04}, "initial-state_part_in_r²SCAN_eV": -0.07, "final-state_part_in_r²SCAN_eV": 0.01}], "in_r²SCAN": {"bader_charge_without_and_with_the_hole_e": [0.18, -0.13], "correction_for_the_hole's_images_already_included_eV": 0.0}}, {"line": "Ru 3d5/2", "atom": "Ru7", "which_is": "surface Ru bonded to 9 Ru, and to C of the species", "atoms_like_it_with_itself": 1, "bond_lengths_ang": {"Ru": "2.69 to 2.76", "species C": [2.12]}, "height_over_the_clean_face's_outermost_heavy_atom_ang": 0.2, "binding_energy_eV": {"r²SCAN": 279.85, "RPBE": 279.84, "PBEsol": 279.86}, "shifts": [{"from": "the substrate's own line", "eV": {"r²SCAN": -0.15, "RPBE": -0.15, "PBEsol": -0.13}, "initial-state_part_in_r²SCAN_eV": -0.1, "final-state_part_in_r²SCAN_eV": -0.05}], "in_r²SCAN": {"bader_charge_without_and_with_the_hole_e": [0.08, -0.2], "correction_for_the_hole's_images_already_included_eV": 0.0}}], "agreement_of_the_functionals": {"shifts_whose_sign_they_agree_on": 6, "shifts_whose_sign_they_disagree_on": 0, "other_shifts_within_0.1_eV_of_zero_in_one_or_more": 1, "their_mean_span": "0.14 eV, or 37% of the shifts' mean size"}, "clean_face's_top_atoms'_binding_energies_in_r²SCAN_eV": ["Ru bonded to 9 Ru, 0.0 Å deep: 279.65", "Ru bonded to 12 Ru, 2.0 Å deep: 280.16"], "structure": {"about": "In Å, with z along the outward normal. The atoms with lines are numbered, and the rest of the species and the slab's nearest atoms follow.", "cell_ang": [[10.788, 0.0, 0.0], [-5.394, 9.343, 0.0], [0.0, 0.0, 21.0]], "atoms": ["N1 0.00 0.00 0.00", "C2 1.15 -0.82 -0.35", "C3 0.43 1.39 0.15", "C4 -0.99 -0.52 0.94", "Ru5 1.14 2.25 -1.75", "Ru6 -0.27 -0.04 -2.05", "Ru7 1.15 -2.33 -1.84", "C 3.29 -0.52 0.95", "N 2.30 0.00 0.00", "C 1.86 1.39 0.15", "H 4.21 0.06 0.85", "H 2.89 -0.45 1.97", "H 3.49 -1.56 0.69", "H 2.48 2.01 0.79", "H -0.19 2.00 0.79", "H -0.60 -0.45 1.97", "H -1.91 0.06 0.84", "H -1.19 -1.56 0.69", "Ru 2.57 -0.03 -2.06", "Ru -0.19 -1.61 -4.05", "Ru -1.56 0.77 -4.08", "Ru 1.15 0.78 -4.09", "Ru -2.92 -0.01 -2.03", "Ru 2.50 -1.60 -4.05", "Ru 2.49 -4.67 -2.00", "Ru -0.19 -4.67 -2.00", "Ru -1.60 -2.41 -2.01", "Ru -1.57 2.35 -2.02", "Ru 1.15 -3.91 -4.06", "Ru 3.89 -2.41 -2.01", "Ru 3.87 2.36 -2.02", "Ru -0.19 4.65 -2.00", "Ru 2.48 4.65 -2.00", "Ru -0.18 3.08 -4.06", "Ru 2.48 3.09 -4.07", "Ru -5.57 -0.01 -2.03"]}, "run_times": ["the ground state of a slab in VASP, in PBEsol and then RPBE and then r²SCAN (79 atoms): 1,340 s on 16 vCPUs (Intel Xeon).", "a core hole of a slab in VASP, in PBEsol and then RPBE and then r²SCAN, 7 runs (79 atoms): 1,094 to 2,223 s each on 16 vCPUs (AMD EPYC, Intel Xeon)."]}